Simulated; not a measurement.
{"formula": "HfPd5Si", "space_group": "P4/mmm", "property": "relaxed structure and formation energy", "method": {"name": "r²SCAN", "program": "dft", "known_error": "On alloys and other crystals with few anions or none in our tests, it missed measured formation enthalpies by 0.05 eV per atom and volumes by 1.5% on average. Its competing phases and elements may have used one too. Put on one zero, their energies agreed within 0.13 meV per atom in nine of ten, but about one magnetic run in fifty ended in another state."}, "notes": ["A learned potential took the relaxation's first steps, and DFT finished it. No distortion of lower symmetry was looked for, except any that an order of spins or orbitals brings, so the crystal may be unstable against one.", "The values with spin–orbit coupling rest on a further run, with no atom moved. All the others leave it out.", "The hull is built from a list of measured and predicted phases of these elements, in the same method. Most of those were relaxed by a learned potential and then loosely by DFT, which in a few left the potential's cell as it was.", "In our tests the cohesive energies of 22 transition metals missed by 0.4 eV per atom on average, and a compound carries its elements' errors in proportion.", "The states at the Fermi level are averaged over about 0.1 eV.", "A label such as Pd1 counts that element's sites, in the structure's order.", "The formation energy is relative to hcp Hf, fcc Pd (ferromagnetic in r²SCAN, unlike the real metal; the moments lower that metal by about 10 meV per Pd atom) and diamond Si.", "Our list of phases has no other structure of this formula, so none was compared."], "values": {"formation_energy_eV_per_atom": -0.819, "energy_above_hull_meV_per_atom": 0, "cohesive_energy_eV_per_atom": 5.32, "band_gap_eV": 0.0, "states_at_fermi_level_per_eV_per_atom": 0.2, "unenhanced_sommerfeld_coefficient_mJ_per_K2_per_mol_of_atoms": 0.47, "density_g_per_cm3": 11.28, "volume_Å3_per_atom": 15.54, "magnetic_order": "none", "formation_energy_with_spin_orbit_eV_per_atom": -0.817, "band_gap_with_spin_orbit_eV": 0.0, "states_at_fermi_level_with_spin_orbit_per_eV_per_atom": 0.2, "dimensions_of_bonding": 3, "is_polar": false, "nearest_neighbours_Å": {"Pd–Si": 2.46, "Hf–Pd": 2.81}, "neighbours": {"Hf": "12 Pd (4 at 2.81 and 8 at 2.82 Å) [cuboctahedron]", "Pd1": "4 Hf at 2.81 Å and 8 Pd at 2.82 Å [cuboctahedron]", "Pd2": "2 Si at 2.46 Å (108° apart), 7 Pd (4 at 2.81, 2 at 2.82 and 1 at 2.88 Å) and 2 Hf at 2.82 Å", "Si": "8 Pd at 2.46 Å [cube]"}, "shortest_distances_of_other_pairs_Å": {"Hf–Hf": 3.98, "Si–Si": 3.98}, "lowest_mixture_of_other_formulas": [{"formula": "HfPd3", "space_group": "P6_3/mmc", "share_of_atoms": 0.571, "formation_energy_eV_per_atom": -0.881, "structure_is_from": "the Materials Project"}, {"formula": "Pd2Si", "space_group": "P-62m", "share_of_atoms": 0.429, "formation_energy_eV_per_atom": -0.683, "structure_is_from": "the Materials Project"}], "energy_above_that_mixture_meV_per_atom": -23}, "structure": {"cell": {"a": 3.98, "c": 6.868}, "sites": [["Hf", "1a", 0, 0, 0], ["Pd", "1c", 0.5, 0.5, 0], ["Pd", "4i", 0, 0.5, 0.2904], ["Si", "1d", 0.5, 0.5, 0.5]], "relaxed_in": "r²SCAN", "before_relaxation": {"source": "a calculated one from the Alexandria database", "space_group": "P4/mmm", "cell": {"a": 4.015, "c": 6.912}, "sites": [["Hf", "1a", 0, 0, 0], ["Pd", "1c", 0.5, 0.5, 0], ["Pd", "4i", 0, 0.5, 0.2901], ["Si", "1d", 0.5, 0.5, 0.5]]}}, "notes_on_the_results": {"notes": ["The relaxed crystal is itself among the listed phases, one from Alexandria.", "No lower state came from starting with parallel spins.", "Its electrons could fill whole bands, but these overlap the next by at least 1.60 eV."]}, "run_times": {"relaxation_and_ground_state": ["The learned potential PET-MAD, first guess at the structure, which DFT may not use (7 atoms): 11 s on 4 vCPUs (AMD EPYC).", "r²SCAN single point, 5 runs (7 atoms): from 5 s (96 k-points, spin-polarised) to 8 s (810 k-points) on 4 vCPUs, summing to 33 s.", "r²SCAN relaxation (7 atoms, 384 k-points, 6 steps): 17 s on 4 vCPUs (AMD EPYC 9R45).", "r²SCAN single point with band energies (7 atoms, 392 k-points, bands at 205 k-points): 5 s on 16 vCPUs (AMD EPYC).", "r²SCAN single point with density of states (7 atoms, 216 k-points, 1,728-point k-mesh for the density of states): 14 s on 4 vCPUs (Intel Xeon Platinum 8488C).", "r²SCAN+SOC single point with density of states (7 atoms, 216 k-points, 1,728-point k-mesh for the density of states): 14 s on 16 vCPUs (AMD EPYC).", "Together these used 10 vCPU-minutes."]}}